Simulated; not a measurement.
{"formula": "Sm2O2(CN2)", "space_group": "P-3m1", "property": "point defect", "of": {"defect": "Zr on Sm's site"}, "method": {"name": "r²SCAN supercell at one k-point, searched from several starting structures in PBEsol, corrected for its size, and set against HSE06's band edges", "program": "VASP 6.6.1, with our DFT code for the band edges and the permittivity, and pydefect 0.10.1 for the correction"}, "notes": ["Charges from +2 to −1 were calculated, in a supercell of 63 atoms whose images lie 10.6 Å apart. There, at one mean-value k-point, away from Γ, VASP relaxed 13 defect structures with PBEsol, and then, with r²SCAN, the best at each charge that the defect held. A relaxation stops, often at its first step in the second functional, once it is predicted to gain under 4 meV more in the first or 8 meV in the second, and that gain is counted. One that runs out of steps may have up to 50 meV left. The size correction (after Kumagai and Oba) uses a static permittivity of 10.5 to 12.1 by axis.", "Aligned by the mean electrostatic potential, HSE06's valence-band top lies 0.54 eV below r²SCAN's, and its conduction-band bottom 0.29 eV above r²SCAN's, whose gap is 4.22 eV with the supercell's settings. The 4f electrons of Sm are held in the core, so any band edge, level or trapping that they would bring is left out. Unless it is said below, a deep level stays put while those edges move, so its depth changes by that edge's shift.", "Where Zr has a partly filled d or f shell, its levels are less sure, since r²SCAN misplaces such a shell.", "Each charge's spin was chosen at a k-point that splits degenerate levels, and in PBEsol unless another came close there, so a higher one may be the true one. Only the nearest neighbours are listed, so longer bonds may be left out. HSE06 often makes so wide a gap too narrow, by a few tenths of an eV or, in the widest, by over 2 eV, so levels may lie further from one edge or both than is given, and one just inside the true gap may be missed. The edges' error also passes into the formation energies of charged states, and of those with a shallow or localised carrier.", "The remaining notes are on the crystal's structure and ground state.", "Sm is calculated as trivalent, with its 4f electrons held in the core, so their moment and levels are left out. Its PAW file is pslibrary's, regenerated with an added f projector that was set by agreement with VASP.", "Sm's empty 4f level may really lie below the conduction band, and narrow the gap.", "The gap in r²SCAN is usually too narrow, unless a real 4f level lies inside it."], "caution": "Some of these results are doubtful; see the notes after them.", "values": {"host_band_gap_eV": 5.05, "stable_charges": [1, 0, -1], "transition_levels": [{"charges": "+1/0", "above_valence_band_eV": 4.16, "below_conduction_band_eV": 0.89, "kind": "electron localised at the defect"}, {"charges": "0/-1", "above_valence_band_eV": null, "below_conduction_band_eV": null}], "formation_energy_with_fermi_level_at_valence_band_top_eV": {"+1": -2.0, "0": 2.16, "-1": 7.09}, "formation_energy_with_fermi_level_in_mid_gap_eV": 0.52, "growth_for_these_energies": {"favours_the_defect": "most", "chemical_potentials_from_elements_at_0_K_eV": {"Zr": -2.98, "Sm": -2.79}, "in_equilibrium_with": ["elemental C", "N₂ gas at 1000 K and 1 bar", "solid Sm₂O₃ from the Materials Project", "solid SmZr₄N₆ from Alexandria"]}, "unpaired_electrons_outside_4f_shells": {"+1": 0, "0": 1, "-1": 0}, "capture_of_a_carrier": {"charge_before": 0, "captures": "hole", "zero_phonon_line_eV": 4.16, "relaxation_energy_eV": 0.95, "mean_phonon_energy_meV": 68, "huang_rhys_factor": 13.9, "classical_barrier_to_nonradiative_capture_eV": 2.72, "emission_peak_if_radiative_eV": 3.21, "emission_width_at_300_K_eV": 0.64}}, "structure": {"cell": {"a": 3.828, "c": 8.269}, "sites": [["Sm", "2d", "1/3", "2/3", 0.3207], ["C", "1a", 0, 0, 0], ["O", "2d", "1/3", "2/3", 0.6031], ["N", "2c", 0, 0, 0.1485]], "relaxed_in": "r²SCAN", "starting_structure": "a calculated one from the Materials Project"}, "ground_state": {"method": "r²SCAN", "program": "our DFT code", "energy_above_hull_meV_per_atom": 0, "magnetic_order_without_4f_moments": "none"}, "notes_on_the_results": {"notes": ["At the level (+1/0) the electron is localised on a single Zr (one with 3 N and 4 O neighbours). Its energy is taken from the orbital that it fills, in the distorted cell with that orbital empty, since r²SCAN would spread it out, and moves with the conduction-band bottom from r²SCAN to HSE06. The level (0/−1) isn't settled, since if the localised electron comes out too deep, it comes out too near the conduction band. The crossing (+1/−1) doesn't depend on that, and lies 4.55 eV above the valence-band top.", "At a charge of +1, it has 4 O at 2.08 to 2.14 Å and 3 N at 2.50 Å, where Sm had 4 O at 2.30 to 2.34 Å and 3 N at 2.63 Å. At a charge of −1, it has 4 O at 2.09 to 2.28 Å and 3 N at 2.35 to 2.79 Å, where Sm had 4 O at 2.30 to 2.34 Å and 3 N at 2.63 Å, and lies 0.3 Å off the site. At a charge of 0 the defect has the localised electron. 67% of its orbital is on one Zr. The Zr's 4 bonds to O, of 2.08 to 2.14 Å, lengthen by between 0.07 and 0.15 Å, and its 3 bonds to N, of 2.50 Å, change by between −0.09 and +0.10 Å.", "At a charge of 0 the defect can capture a hole from the valence-band top, which frees 4.16 eV. The atoms then move, by 1.8 amu^½ Å in mass-weighted distance, and give 0.95 eV to phonons, so the emission peaks at 3.21 eV. Of that relaxation, 0.34 eV is the correction for the cell's size, mostly for the ions' polarisation beyond it. The motion and its forces are only those within the cell. By the forces that set off that motion, the phonons' mean energy is 68 meV, and so the Huang–Rhys factor is 14. That makes the band 0.60 eV wide at half its height in the cold, and 0.64 eV at 300 K. The two states' parabolas cross 2.7 eV up, which is the classical barrier to capture without light. Any error in HSE06's gap passes into these energies. Stiff modes rule the phonons' mean energy, so the Huang–Rhys factor is a lower bound. This isn't the light of a transition within Zr's own d or f shells, which wasn't calculated. The hole is taken from its band's edge, though by this method it first traps itself in this crystal, by 0.39 eV, which would lower the zero-phonon line by as much. In our tests in GaN, this method's emission peaks were 0.15 to 0.9 eV too low.", "Whether the perfect crystal traps an electron as deeply isn't known.", "These numbers aren't settled, and are only for information. Counted from the valence-band top, the runs put the level (0/−1) at 4.94 eV.", "N₂ and O₂ are taken as no richer than at 1000 K and 1 bar, and all else is at 0 K. With the Fermi level less than 2.00 eV above the valence-band top its energy is below zero, so it would form until it had pushed the Fermi level back."], "on_the_method": {"known_error": "Twenty donors' levels were 0.15 eV from measured ones on average, but the seven deeper than 0.1 eV were 0.4 off and the worst 1.4; formation energies were 0.5 eV off for Schottky and Frenkel pairs, nearly all in halides, and a like calculation of neutral oxygen vacancies was 0.8 eV off."}}, "run_times": {"this_property": ["Our DFT code, r²SCAN single point (7 atoms, 108 k-points): 4 s on 4 vCPUs (Intel Xeon).", "Our DFT code, HSE06 single point with band energies (7 atoms, 75 k-points, bands at 2 k-points): 15 s on 16 vCPUs (Intel Xeon).", "Our DFT code, r²SCAN single point with band energies (7 atoms, 243 k-points, bands at 4 k-points): 6 s on 4 vCPUs (Intel Xeon).", "Our DFT code, r²SCAN DFPT Γ-point phonons, permittivity and Born charges with their ground state (7 atoms, 108 k-points, 144-point k-mesh for the field's response in a reduced basis, 400-point k-mesh for the sum of the electric susceptibility): 2.1 min on 4 vCPUs (AMD EPYC).", "pydefect, finite-size charge corrections, 19 runs: 2 to 4 s each on 4 vCPUs (Intel Xeon), summing to 46 s.", "Its runs, timed or not, include those on the perfect crystal, and any on an element, but not those behind its hull of competing phases."]}}